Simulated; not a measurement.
{"formula": "CaZrO3", "space_group": "Pm-3m", "property": "relaxed structure and ground state", "method": {"name": "r²SCAN+D3", "program": "dft", "in_general": "The crystal is relaxed with density functional theory in a plane-wave PAW code, using r²SCAN+D3, with spin. That is r²SCAN, a meta-GGA functional, with the D3(BJ) correction for dispersion forces. DFT starts from a learned potential's guess (PET-MAD or PET-OMat) where that lies near the starting structure, and from the starting structure too where the guess goes far. A few collinear magnetic orders are tried wherever a moment survives, and the relaxation keeps the starting symmetry unless such an order lowers it. All this is at 0 K, for perfectly ordered crystals, without zero-point energy, spin–orbit coupling or a Hubbard U. D3 adds an attraction between pairs of atoms, whose strength goes by their elements and their numbers of neighbours. It is used with Becke–Johnson damping and without its three-body term. D4 has one, but its pair terms differ too, since they depend on charges and have other fitted numbers. In the binding between layers, chains or molecules, that difference outweighed the triples in about half of 38 crystals that we compared. For some elements the pairs' strength can change abruptly with the number of neighbours, which put steps of up to 75 meV per atom in the energies of their measured crystals as we scaled the cells. Such steps turned up with Cr, Mn, Fe, Co, Ni, Ge, Mo, Tc, Ru, Pd, In, Sn, W, Re, Tl and Pb, though seldom with some of them."}, "values": {"volume_Å3_per_atom": 13.79, "density_g_per_cm3": 4.32, "formation_energy_eV_per_atom": -3.434, "band_gap_eV": 3.92, "least_direct_gap_eV": 4.23, "magnetic_order": "none"}, "structure": {"cell": {"a": 4.101}, "sites": [["Ca", "1a", 0, 0, 0], ["Zr", "1b", 0.5, 0.5, 0.5], ["O", "3c", 0, 0.5, 0.5]], "relaxed_in": "r²SCAN+D3", "starting_structure": "a calculated one from the Materials Project", "before_relaxation": {"space_group": "Pm-3m", "cell": {"a": 4.137}, "sites": [["Ca", "1a", 0, 0, 0], ["Zr", "1b", 0.5, 0.5, 0.5], ["O", "3c", 0, 0.5, 0.5]]}}, "notes_on_the_results": {"notes": ["Relaxed CaZrO₃: space group Pm-3m, 5 atoms in the primitive cell, 13.79 Å³ per atom, 4.32 g/cm³", "Neighbours: Ca has 12 O at 2.90 Å [CaO₁₂ cuboctahedron]. Zr has 6 O at 2.05 Å [ZrO₆ octahedron]. O has 2 Zr at 2.05 Å (180° apart) and 4 Ca at 2.90 Å. The shortest Ca–Zr distance is 3.55 Å.", "Formation energy: −3.434 eV per atom, from fcc Ca (space group Fm-3m), ω-Zr (space group P6/mmm; r²SCAN+D3 puts this form 16 meV per atom lower than hcp Zr) and O₂ molecules.", "Magnetism: no moments survive from a start with parallel spins.", "Band gap (r²SCAN+D3): 3.92 eV, indirect, from R to Γ. The least direct gap is 4.23 eV, at Γ."], "on_the_method": {"caveats": ["At room temperature the crystal is orthorhombic, so a measurement may be of that form and not of this one."]}}, "run_times": {"this_calculation": ["The learned potential PET-MAD, first guess at the structure, which DFT may not use (5 atoms): 21 s on 4 vCPUs (AMD EPYC).", "r²SCAN+D3 single point, 2 runs (5 atoms): 7 s (128 k-points, spin-polarised) and 8 s (9×9×9 k-mesh) on 4 vCPUs (Intel Xeon).", "r²SCAN+D3 relaxation (5 atoms, 128 k-points, 4 steps): 11 s on 4 vCPUs (Intel Xeon).", "r²SCAN+D3 single point with band energies, 2 runs (5 atoms, 128 k-points): 5 s (bands at 4 k-points) and 7 s (bands at 49 k-points) on 4 vCPUs (Intel Xeon).", "s-dftd3, D3 dispersion energies at several volumes (5 atoms): 1 s on 4 vCPUs (AMD EPYC).", "Together these used 4.0 vCPU-minutes."]}}